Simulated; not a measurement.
{"reaction": "[In(H₂O)₆]³⁺ + C₆H₄O₂²⁻ ⇌ [In(C₆H₄O₂)(H₂O)₄]⁺ + 2 H₂O", "what": "Binding of C₆H₄O₂²⁻, to give In(III) with 1 × catecholate, at a net charge of +1", "ligand": {"name": "catecholate", "as_a_neutral_molecule": "C₆H₆O₂", "SMILES_without_its_movable_protons,_and_with_its_donors_numbered": "[O-:1]c1ccccc1[O-:2]"}, "about": "An equilibrium in water at 25 °C and infinite dilution, of the sort that decides what wet etches, cleans and polishes dissolve and keep in solution. A complex here has one central atom, and is given in its lowest form found, with whatever number of bound waters that has. Ions and ligands are crossed to fill series, so many of these species would really precipitate, polymerise or react further, or form too slowly to be seen, and none of that is considered.", "series": ["Binding of C₆H₄O₂²⁻, to give M(III) with 1 × catecholate, at a net charge of +1", "Binding of L, with a charge of −2, to give In(III) with 1 × L, at a net charge of +1", "Binding of C₆H₄O₂²⁻, to give In(III) with n × catecholate, at a net charge of +3 − 2n"], "method": {"solvent": "There are two models of the water, both inside a continuum. The fuller one gives each solute 12 explicit outer waters, beyond any that are bound to its centre. The other has no outer waters. The continuum has no hydrogen bonds, and hydrates small or highly charged ions too weakly, so without outer waters a reaction that neutralises charge is often too favourable by many powers of ten.", "structures": "The learned potential OrbMol-v2, with a cheap continuum and corrections from DFT, searched the number of bound waters, the donors, the protons' places, the shape and the conformation. The lowest forms were then relaxed in B3LYP-D4 by PySCF, in C-PCM water with SMD's radii, with def2-SVP on H to F, def2-TZVP on heavier atoms (less the main groups' f functions), and diffuse functions on N, chalcogens and halogens. They were ranked by their free energy in ωB97M-V, the main method, less 8 kJ/mol for each bound water, which is our estimate of its gain from outer waters. The lowest was given outer waters, as were any close second and any likely form with one or two more bound waters, which may last only among outer ones. The lowest of those was then taken, by that method and the potential's vibrations, or by DFT's own where those were in doubt. It's used in every method. The model with no outer waters uses the form from which that cluster was begun, which needn't be its own lowest. Except under its clusters, a species is described below as it is with no outer waters.", "outer_waters": "The learned potential searched about 250 arrangements of the outer waters on that form, and B3LYP-D4 relaxed the whole of the likeliest cluster in which the solute keeps its protons and ligands. Its vibrations are from one-sided differences of DFT's forces, less the potential's estimate of their anharmonic error. A solute X has the chemical potential of X(H₂O)₁₂, less that of (H₂O)₁₂ at a twelfth of the liquid's concentration. One minimum so stands for the liquid's many arrangements. Bound waters may come off as it relaxes, which leaves more than 12 outer ones, and those further ones are subtracted at water's own chemical potential. The solute's conformation isn't searched again among the waters, so it may keep an inner hydrogen bond that they would really open. A free ligand, or an ion with only water's ligands, usually has the mean of two or three independent searches. Any CCSD(T) value with outer waters is ωB97M-V's, plus what CCSD(T) changes in the reaction without them, in which each proton is for this counted as H₃O⁺ less H₂O. There is none if a species has another form among the waters.", "free_energies": "All methods share the terms for nuclear motion: a rigid rotor with B3LYP-D4's unscaled harmonic vibrations, from differences of its forces, with Grimme's free-rotor entropy for modes under about 100 cm⁻¹. Small imaginary wavenumbers, which waters' nearly free turns often give, count as real. The terms include the spin's multiplicity and the symmetry number, which for a complex and its clusters is that of its donors on the nearest ideal polyhedron, halved if it's chiral and its ligand isn't. A linear complex has the whole molecule's, if that is larger. Other forms, conformers and orbital degeneracy aren't counted. Solutes are at 1 mol/L, and water is the pure liquid.", "energies": "Final energies are single points by PySCF, in the def2-TZVPD basis with density fitting, in SMD's continuum of water at 25 °C, with SMD18's radii for Br and I and at least 2 Å for each metal. Elements past Kr have def2's scalar-relativistic core potentials, and there is no other relativity, no spin–orbit coupling and no counterpoise correction. The second continuum is C-PCM, with 1.2 times the van der Waals radii (1.32 Å for H, and at least 2.4 Å for metals) and no surface tensions. The values in a vacuum are on the same structures. There most ions with two or more negative charges don't bind their last electrons, which only the basis holds in. CCSD(T) is a composite estimate of its basis limit in a vacuum, with ωB97M-V's solvation energy added: Hartree–Fock in quadruple zeta, MP2's correlation extrapolated from triple and quadruple zeta (both by PySCF), and Psi4's DLPNO-CCSD(T) less its local MP2 in triple zeta, with its normal cut-offs, but for a tight one on pairs and looser ones on triples. The bases are jun-cc-pV(n+d)Z for H, B to F and Al to Cl, cc-pwCVnZ for the d block, and aug-cc-pwCVnZ less its highest diffuse shell for the heavier p block, with core potentials from Cu on. The d block's outer cores and the heavier p block's d shells are correlated, and other cores are frozen. On 14 small reactions of ours, the local approximation was 0.014 eV (0.6% of their mean size) from canonical CCSD(T) on average, and at most 0.04 eV (3%), and bound every complex a little too weakly.", "water": "With outer waters, a water molecule's chemical potential is the step from (H₂O)₁₂ to (H₂O)₁₃, by the means of about 16 searches of each. Without them, it's that of one molecule in the continuum, at 55.34 mol/L.", "properties": "Charges, spins and Wiberg's bond orders are of ωB97M-V's orbitals in SMD, in intrinsic atomic orbitals that are built on the free atoms' Hartree–Fock orbitals. The frontier levels are that calculation's too, where the lowest empty one is often a diffuse state, and the dipole is about the centre of mass.", "tests": "Of 464 species that were searched again with twice the starts, 13 came out over 14 kJ/mol lower with outer waters, which is 2.5 powers of ten in a constant, and 13 as much higher. The largest fall was 25 kJ/mol. Of 925 searches of outer waters on ions that had several, 1 ended over 25 kJ/mol above their middle one, or the lower of two. Such a stray is left out, but wouldn't be noticed in a complex with a ligand, which nearly always has only one. In 189 reactions with no outer waters, ωB97M-V/def2-QZVPPD was 2.9 kJ/mol from the main method on average (4.2% of their free energies' mean size). In 189 reactions with no outer waters, ωB97M-V by Psi4 was 0.9 kJ/mol from the main method on average (1.3% of their free energies' mean size).", "runs": "The runs below include those on rival forms, whose warnings needn't apply to the forms that are used."}, "results": [{"model": "with 12 outer waters", "equation": "[In(H₂O)₆]³⁺ + C₆H₄O₂²⁻ ⇌ [In(C₆H₄O₂)(H₂O)₄]⁺ + 2 H₂O", "known_error": "Against 553 binding constants that were measured, or follow from measured constants, ωB97M-V's values with 12 outer waters were 2.5 powers of ten off on average (50% of their mean size), with a mean error of +1.8. The other methods' average misses were: PBE0-D3(BJ) 3.3, r²SCAN-D4 2.9, CCSD(T) 2.5 (on 131). Between like-charged cases that differ only in the ion or the ligand, the 2741 changes were off by 67% of their measured mean size, and 92% of the 1754 of a power of ten or more had the right sign. Within one oxidation state, the 2708 changes were off by 67% of their measured mean size, and 92% of the 1736 of a power of ten or more had the right sign. The check of ωB97M-V, whose marks were 2 powers of ten, 50% and 85%, was missed. For the 172 with a ligand that we class, like this one, as binding by two donors, the mean error was +2.3, with a standard deviation of 1.8. For the 22 with this case's charges, the mean error was +1.6, with a standard deviation of 1.7. For the 17 with this ion, the mean error was +0.4, with a standard deviation of 2.4. For the 9 with this ligand, the mean error was +2.7, with a standard deviation of 2.2.", "scatter": "Independent searches of one solute's outer waters scatter by about 6 kJ/mol, which here is a standard deviation of about 1.4 in the value.", "log₁₀ K of binding": {"ωB97M-V": 20.8, "PBE0-D3(BJ)": 20.3, "r²SCAN-D4": 18.9, "CCSD(T)": 22.3}, "agreement": "The 4 methods agree in sign, and span 3.4, or 16% of ωB97M-V's value. They share the structures and the model of the water, whose errors aren't in that spread."}, {"model": "with no outer waters", "equation": "[In(H₂O)₆]³⁺ + C₆H₄O₂²⁻ ⇌ [In(C₆H₄O₂)(H₂O)₄]⁺ + 2 H₂O", "known_error": "Against 553 binding constants that were measured, or follow from measured constants, ωB97M-V's values with no outer waters were 9.3 powers of ten off on average (185% of their mean size), with a mean error of +9.3. The other methods' average misses were: PBE0-D3(BJ) 10.0, r²SCAN-D4 10.1, LC-ωPBE-D3(BJ) 10.4, CCSD(T) 9.1 (on 188). Between like-charged cases that differ only in the ion or the ligand, the 2741 changes were off by 121% of their measured mean size, and 93% of the 1754 of a power of ten or more had the right sign. Within one oxidation state, the 2708 changes were off by 120% of their measured mean size, and 93% of the 1736 of a power of ten or more had the right sign. The check of ωB97M-V, whose marks were 2 powers of ten, 50% and 85%, was missed. For the 172 with a ligand that we class, like this one, as binding by two donors, the mean error was +9.8, with a standard deviation of 4.6. For the 22 with this case's charges, the mean error was +14.4, with a standard deviation of 6.3. For the 17 with this ion, the mean error was +11.2, with a standard deviation of 5.1. For the 9 with this ligand, the mean error was +15.7, with a standard deviation of 6.3.", "log₁₀ K of binding": {"ωB97M-V": 38.8, "PBE0-D3(BJ)": 38.5, "r²SCAN-D4": 38.2, "LC-ωPBE-D3(BJ)": 39.2, "CCSD(T)": 40.3}, "agreement": "The 5 methods agree in sign, and span 2.1, or 5% of ωB97M-V's value. They share the structures and the model of the water, whose errors aren't in that spread.", "in_another_continuum": {"ωB97M-V in C-PCM": 56.0}}], "free_energy's_parts_kJ_per_mol": {"ωB97M-V energy in a vacuum": -2584.1, "ωB97M-V SMD solvation": 2378.1, "B3LYP-D4 nuclear motion, with spin and symmetry": -15.2, "total with no outer waters": -221.2, "ωB97M-V change to the model with outer waters": 102.3, "total with 12 outer waters": -118.9}, "species": [{"species": "[In(H₂O)₆]³⁺", "spin": "singlet", "coordination_number": 6, "shape": "octahedral", "bonds_to_the_centre": [{"donor": "H₂O", "B3LYP-D4_lengths_Å": [2.191, 2.192, 2.193, 2.193, 2.197, 2.199], "ωB97M-V_bond_orders": [0.33, 0.33, 0.33, 0.33, 0.33, 0.33]}], "ωB97M-V_charges_e": {"In": 1.79, "H₂O, on average": 0.2}, "most_positive_proton": {"on": "O", "ωB97M-V_charge_e": 0.451, "B3LYP-D4_bond_length_Å": 0.974}, "ωB97M-V_levels_eV": {"highest filled": -13.05, "lowest empty": -0.287}, "ωB97M-V_dipole_D": 6.04, "ωB97M-V_SMD_solvation_energy_kJ_per_mol": -1974.4, "CCSD_T1_diagnostic": 0.0109, "B3LYP-D4_zero_point_energy_kJ_per_mol": 389.9, "symmetry_number": 24, "searched": {"relaxations by the learned potential": 264, "constitutions ranked by DFT": 9, "forms that DFT began to relax": 6}, "other_forms": [{"form": "[In(H₂O)₇]³⁺", "spin": "singlet", "shape": "capped trigonal prismatic", "donors": {"H₂O": 7}, "free_energy_above_it_with_no_outer_waters_kJ_per_mol": {"ωB97M-V": 15.3, "PBE0-D3(BJ)": 21.7, "r²SCAN-D4": 11.4, "LC-ωPBE-D3(BJ)": 23.9}}, {"form": "[In(H₂O)₈]³⁺", "spin": "singlet", "shape": "square antiprismatic", "donors": {"H₂O": 8}, "free_energy_above_it_with_no_outer_waters_kJ_per_mol": {"ωB97M-V": 23.5, "PBE0-D3(BJ)": 35.5, "r²SCAN-D4": 18.6, "LC-ωPBE-D3(BJ)": 40.1}}], "forms_compared_with_outer_waters": {"about": "Each is from its own search, and as DFT left it. Their free energies are by ωB97M-V and the learned potential's vibrations, and are unsure by about 10 kJ/mol. ", "forms": [{"form": "[In(H₂O)₆]³⁺", "spin": "singlet", "shape": "octahedral", "donors": {"H₂O": 6}, "free_energy_kJ_per_mol": 0}, {"form": "[In(H₂O)₈]³⁺", "spin": "singlet", "shape": "dodecahedral", "donors": {"H₂O": 8}}]}, "its_clusters_with_outer_waters": [{"hydrogen_bonds_given_to_the_outer_waters": 12, "hydrogen_bonds_taken_from_them": 3, "ωB97M-V_charge_on_them_e": 0.91, "B3LYP-D4_bonds_to_the_centre_Å": {"H₂O": [2.196, 2.199, 2.2, 2.203, 2.204, 2.215]}, "ωB97M-V_chemical_potential_less_that_with_no_outer_waters_kJ_per_mol": -68.6}, {"hydrogen_bonds_given_to_the_outer_waters": 12, "hydrogen_bonds_taken_from_them": 2, "ωB97M-V_charge_on_them_e": 0.98, "B3LYP-D4_bonds_to_the_centre_Å": {"H₂O": [2.168, 2.185, 2.198, 2.198, 2.219, 2.233]}, "ωB97M-V_chemical_potential_less_that_with_no_outer_waters_kJ_per_mol": -74.7}]}, {"species": "C₆H₄O₂²⁻", "spin": "singlet", "ωB97M-V_most_negative_donor's_charge_e": -0.92, "ωB97M-V_levels_eV": {"highest filled": -6.271, "lowest empty": 1.374}, "ωB97M-V_dipole_D": 12.17, "ωB97M-V_SMD_solvation_energy_kJ_per_mol": -926.7, "CCSD_T1_diagnostic": 0.017, "B3LYP-D4_zero_point_energy_kJ_per_mol": 218.0, "symmetry_number": 2, "searched": {"relaxations by the learned potential": 132, "constitutions ranked by DFT": 1, "forms that DFT began to relax": 3}, "its_clusters_with_outer_waters": [{"hydrogen_bonds_given_to_the_outer_waters": 0, "hydrogen_bonds_taken_from_them": 6, "ωB97M-V_charge_on_them_e": -0.68, "ωB97M-V_chemical_potential_less_that_with_no_outer_waters_kJ_per_mol": -67.7}, {"hydrogen_bonds_given_to_the_outer_waters": 0, "hydrogen_bonds_taken_from_them": 6, "ωB97M-V_charge_on_them_e": -0.68, "ωB97M-V_chemical_potential_less_that_with_no_outer_waters_kJ_per_mol": -67.4}, {"hydrogen_bonds_given_to_the_outer_waters": 0, "hydrogen_bonds_taken_from_them": 6, "ωB97M-V_charge_on_them_e": -0.65, "ωB97M-V_chemical_potential_less_that_with_no_outer_waters_kJ_per_mol": -65.4}]}, {"species": "[In(C₆H₄O₂)(H₂O)₄]⁺", "spin": "singlet", "coordination_number": 6, "shape": "octahedral", "opposite_each_other": ["H₂O and H₂O", "H₂O and phenolic O of C₆H₄O₂", "H₂O and phenolic O of C₆H₄O₂"], "bonds_to_the_centre": [{"donor": "phenolic O of C₆H₄O₂", "B3LYP-D4_lengths_Å": [2.106, 2.108], "ωB97M-V_bond_orders": [0.47, 0.47]}, {"donor": "H₂O", "B3LYP-D4_lengths_Å": [2.23, 2.23, 2.271, 2.279], "ωB97M-V_bond_orders": [0.3, 0.29, 0.27, 0.27]}], "ωB97M-V_charges_e": {"In": 1.65, "C₆H₄O₂": -1.35, "H₂O, on average": 0.18}, "most_positive_proton": {"on": "O", "ωB97M-V_charge_e": 0.446, "B3LYP-D4_bond_length_Å": 0.974}, "ωB97M-V_levels_eV": {"highest filled": -7.536, "lowest empty": 0.086}, "ωB97M-V_dipole_D": 21.34, "ωB97M-V_SMD_solvation_energy_kJ_per_mol": -461.4, "CCSD_T1_diagnostic": 0.0135, "B3LYP-D4_zero_point_energy_kJ_per_mol": 484.4, "symmetry_number": 2, "searched": {"relaxations by the learned potential": 528, "constitutions ranked by DFT": 59, "forms that DFT began to relax": 19}, "other_forms": [{"form": "[In(C₆H₅O₂)(OH)(H₂O)₄]⁺", "spin": "singlet", "shape": "octahedral", "donors": {"phenolic O of C₆H₅O₂": 1, "H₂O": 4, "OH": 1}, "the_ligands'_movable_protons_are_on": {"phenolic O": 1}, "free_energy_above_it_with_no_outer_waters_kJ_per_mol": {"ωB97M-V": 21.4, "PBE0-D3(BJ)": 22.6, "r²SCAN-D4": 23.3, "LC-ωPBE-D3(BJ)": 24.4}}, {"form": "[In(C₆H₅O₂)(OH)(H₂O)₃]⁺", "spin": "singlet", "shape": "octahedral", "donors": {"phenolic OH of C₆H₅O₂": 1, "phenolic O of C₆H₅O₂": 1, "OH": 1, "H₂O": 3}, "the_ligands'_movable_protons_are_on": {"phenolic O, bound to the centre": 1}, "free_energy_above_it_with_no_outer_waters_kJ_per_mol": {"ωB97M-V": 19.6, "PBE0-D3(BJ)": 21.9, "r²SCAN-D4": 25.6, "LC-ωPBE-D3(BJ)": 18.3}}], "B3LYP-D4_harmonic_wavenumbers_cm⁻¹": "38i 12 36 47 56 63 89 105 109 115 119 128 155 202 234 260 283 313 321 327 362 462 475 475 483 486 536 537 583 619 628 633 637 654 658 757 758 793 868 869 942 984 1046 1108 1142 1215 1272 1286 1347 1473 1506 1576 1579 1580 1582 1612 1629 3164 3170 3179 3190 3724 3726 3728 3731 3796 3800 3802 3804", "B3LYP-D4_atoms_Å": "In 0.000 0.000 0.000; O 1.108 -1.794 -0.010; C 2.137 -1.699 0.858; C 3.034 -2.758 1.051; C 4.100 -2.646 1.956; C 4.280 -1.464 2.678; C 3.393 -0.393 2.498; C 2.321 -0.487 1.600; O 1.460 0.537 1.419; H 2.882 -3.679 0.480; H 4.787 -3.487 2.090; H 5.109 -1.366 3.384; H 3.522 0.539 3.057; O -1.082 1.947 0.107; O -1.464 -0.695 -1.531; O -1.553 -0.599 1.558; O 1.006 1.019 -1.762; H 1.095 0.450 -2.546; H -1.640 -1.652 -1.517; H -2.094 -1.365 1.300; H -1.982 1.896 0.474; H 1.909 1.317 -1.553; H -1.149 -0.839 2.410; H -1.161 2.420 -0.740; H -2.335 -0.263 -1.478", "forms_compared_with_outer_waters": {"about": "Each is from its own search, and as DFT left it. Their free energies are by ωB97M-V and the learned potential's vibrations, and are unsure by about 10 kJ/mol. ", "forms": [{"form": "[In(C₆H₄O₂)(H₂O)₄]⁺", "spin": "singlet", "shape": "octahedral", "donors": {"phenolic O of C₆H₄O₂": 2, "H₂O": 4}, "free_energy_kJ_per_mol": 0}, {"form": "[In(C₆H₅O₂)(OH)(H₂O)₄]⁺", "spin": "singlet", "shape": "octahedral", "donors": {"phenolic O of C₆H₅O₂": 1, "H₂O": 4, "OH": 1}, "the_ligands'_movable_protons_are_on": {"phenolic O": 1}, "free_energy_kJ_per_mol": 34}]}, "its_clusters_with_outer_waters": [{"hydrogen_bonds_given_to_the_outer_waters": 8, "hydrogen_bonds_taken_from_them": 5, "ωB97M-V_charge_on_them_e": 0.41, "B3LYP-D4_bonds_to_the_centre_Å": {"phenolic O of C₆H₄O₂": [2.154, 2.158], "H₂O": [2.188, 2.19, 2.214, 2.275]}, "ωB97M-V_chemical_potential_less_that_with_no_outer_waters_kJ_per_mol": -54.2}], "the_first_cluster's_B3LYP-D4_atoms_Å": "In 0.000 0.000 0.000; O 1.191 -1.784 -0.239; C 2.331 -1.702 0.488; C 3.199 -2.793 0.611; C 4.378 -2.688 1.362; C 4.694 -1.484 1.999; C 3.832 -0.384 1.885; C 2.652 -0.474 1.137; O 1.813 0.581 1.007; H 2.939 -3.727 0.106; H 5.045 -3.549 1.446; H 5.611 -1.394 2.587; H 4.067 0.564 2.376; O -0.943 1.942 0.369; O -1.747 -0.589 -1.179; O -0.753 -0.855 1.898; O 0.745 0.791 -1.999; H 0.983 -0.013 -2.536; H -1.630 -1.406 -1.740; H -1.385 -1.614 1.833; H -1.850 1.840 0.794; H 1.593 1.285 -1.799; H -1.079 -0.219 2.595; H -1.056 2.446 -0.477; H -2.566 -0.724 -0.629; O -1.307 -2.797 -2.612; H -2.048 -3.227 -3.065; H -1.063 -3.382 -1.852; O -3.819 -0.958 0.474; H -3.465 -1.783 0.884; H -4.695 -1.179 0.125; O -0.797 3.077 -2.074; H -1.519 3.264 -2.693; H -0.363 2.253 -2.384; O -0.442 -3.868 -0.271; H 0.260 -3.157 -0.201; H 0.016 -4.716 -0.170; O -1.402 1.011 3.680; H -0.512 1.439 3.594; H -1.494 0.727 4.619; O 1.128 1.941 3.234; H 1.202 2.881 3.010; H 1.416 1.457 2.413; O 1.296 -1.675 -2.963; H 1.403 -1.851 -1.996; H 0.419 -2.066 -3.149; O -2.332 -3.009 1.474; H -2.498 -3.630 2.199; H -1.687 -3.451 0.863; O -3.206 1.522 1.654; H -3.488 0.641 1.323; H -2.716 1.343 2.488; O 2.795 2.175 -1.007; H 2.358 3.058 -0.977; H 2.546 1.732 -0.161; O 1.331 4.544 -1.049; H 1.678 5.210 -1.662; H 0.541 4.168 -1.497; O -1.677 0.217 6.313; H -2.603 0.212 6.605; H -1.374 -0.694 6.456"}], "run_times": ["a search by a learned potential (OrbMol-v2, with a cheap continuum), with single points by B3LYP-D4 in C-PCM water in PySCF, 4 runs (3 to 31 atoms): 18 to 919 s each on 8 vCPUs (AMD EPYC).", "relaxation of the likeliest forms by B3LYP-D4 in C-PCM water, in PySCF, 4 runs (19 to 28 atoms): 99 to 1,324 s each on 8 vCPUs (AMD EPYC, Intel Xeon).", "a search by a learned potential (OrbMol-v2, with a cheap continuum), with single points and forces by B3LYP-D4 in C-PCM water in PySCF, 3 runs (25 to 31 atoms): 411 to 1,030 s each on 8 vCPUs (AMD EPYC, Intel Xeon).", "relaxation of the likeliest forms by B3LYP-D4 in C-PCM water, in PySCF, 2 runs (3 to 12 atoms): 17 to 85 s each on 4 vCPUs (AMD EPYC).", "vibrations by B3LYP-D4 in C-PCM water, in PySCF, 2 runs (3 to 12 atoms): 5 to 221 s each on 4 vCPUs (AMD EPYC).", "def2-TZVPD single points in PySCF, in four functionals in SMD water, and in ωB97M-V also in C-PCM and a vacuum, 12 runs (3 to 25 atoms): 11 to 1,731 s each on 4 vCPUs (AMD EPYC, Intel Xeon).", "vibrations by B3LYP-D4 in C-PCM water, in PySCF, 7 runs (19 to 28 atoms): 238 to 1,034 s each on 16 vCPUs (AMD EPYC, Intel Xeon).", "a search of outer waters by a learned potential (OrbMol-v2, with a cheap continuum), 9 runs (48 to 64 atoms): 778 to 1,409 s each on 32 vCPUs (AMD EPYC, Intel Xeon).", "relaxation with outer waters by B3LYP-D4 in C-PCM water, in PySCF, 8 runs (48 to 61 atoms): 545 to 1,228 s each on 16 vCPUs (AMD EPYC, Intel Xeon).", "def2-TZVPD single points in PySCF, in three functionals in SMD water, 5 runs (48 to 55 atoms): 778 to 1,727 s each on 16 vCPUs (AMD EPYC, Intel Xeon).", "def2-TZVPD single points in PySCF, in three functionals in SMD water, 4 runs (61 to 64 atoms): 846 to 1,391 s each on 32 vCPUs (AMD EPYC, Intel Xeon).", "vibrations with outer waters by B3LYP-D4 in C-PCM water, in PySCF, 13 runs (48 to 61 atoms): 985 to 2,172 s each on 32 vCPUs (AMD EPYC, Intel Xeon).", "relaxation of the likeliest forms by B3LYP-D4 in C-PCM water, in PySCF, 2 runs (31 atoms): 813 to 1,082 s each on 16 vCPUs (AMD EPYC).", "def2-TZVPD single points in PySCF, in four functionals in SMD water, and in ωB97M-V also in C-PCM and a vacuum, 6 runs (28 to 31 atoms): 766 to 1,287 s each on 8 vCPUs (AMD EPYC, Intel Xeon).", "a search for forms with more bound waters by a learned potential (OrbMol-v2, with a cheap continuum), with single points by B3LYP-D4 in C-PCM water in PySCF (31 atoms): 129 s on 8 vCPUs (AMD EPYC).", "relaxation with outer waters by B3LYP-D4 in C-PCM water, in PySCF (64 atoms): 789 s on 32 vCPUs (AMD EPYC)."]}